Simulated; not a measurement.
{"formula": "MoNi4", "space_group": "I4/m", "property": "orbital make-up of the electronic states", "method": {"name": "r²SCAN, with Löwdin's projections of the states", "program": "our DFT code", "known_error": "In our tests on 61 crystals, our DFT code and VASP agreed within 0.05 eV on a centre and 1 point on a share nine times in ten, but another choice of orbitals often changes a share by 10 to 60% of itself, and typically moves a centre by 0.1 eV, or by 0.3 for an early metal's d and 0.7 for a metal's p."}, "notes": ["Our DFT code projects the states on free atoms' orbitals, made orthogonal by Löwdin's method, and our own script averages over energy, so counts and shares are approximate.", "A shell's centre is the mean energy of the middle 80% of its filled states, over all its element's atoms, and its marks are the means around their 10% and 90% points. Its count includes its share of the bonds, so a formally empty shell has one too.", "Energies are from the Fermi level, and states are counted down to −12 eV, or −17 for Mo 4d. A shell may have gaps between its marks, so its centre is a mean and needn't be a level. Weight in a distant band can pull a mark far out, and the centre too.", "Densities of states are of both spins, and are converged to about 5%, except beside narrow peaks and in dips. Those at the Fermi level are averaged over about 0.1 eV, so beside a steep edge they take in its tail.", "The rest of the states lies in shells that aren't named, such as most elements' outer s, or in no orbital, as between the atoms. Most metals' empty p shells aren't projected on, so their neighbours' counts and shares take in part of that weight."], "structure": {"cell": {"a": 5.673, "c": 3.52}, "sites": [["Mo", "2a", 0, 0, 0], ["Ni", "8h", 0.1988, 0.4008, 0]], "relaxed_in": "r²SCAN", "starting_structure": "a measured one from the Crystallography Open Database"}, "values": {"filled_shells": {"Mo 4d": {"electrons_per_atom": 5.4, "centre_eV": -3.36, "lower_mark_eV": -5.2, "upper_mark_eV": -0.8}, "Ni 3d": {"electrons_per_atom": 8.8, "centre_eV": -2.07, "lower_mark_eV": -4.0, "upper_mark_eV": -0.5}}, "states_at_the_fermi_level_per_eV_per_atom": 1.06, "mean_states_per_eV_per_atom_in_ranges_from_the_fermi_level": {"−1.5 to 0 eV": 1.84, "−0.3 to 0 eV": 1.16, "0 to 0.3 eV": 0.75, "0 to 1.5 eV": 0.76}, "shares_at_the_fermi_level_percent": {"Ni 3d": 70, "Mo 4d": 18, "the rest": 13}, "states_at_the_fermi_level_per_eV_per_atom_of_its_element": {"Mo 4d": 0.94, "Ni 3d": 0.93}}, "ground_state": {"method": "r²SCAN", "program": "our DFT code", "energy_above_hull_meV_per_atom": 6, "magnetic_order": "none"}, "notes_on_the_results": {"notes": ["Within 1.5 eV of the Fermi level the density of states, per eV and atom and averaged over about 0.1 eV, is highest (2.53) at −1.15 eV. Within 1.5 eV of the Fermi level it is lowest (0.26) at +0.60 eV."]}, "run_times": {"this_property": ["Our DFT code, r²SCAN single point with density of states (5 atoms, 12×12×12 k-mesh, 22×22×22 k-mesh for the density of states): 14 s on 16 vCPUs (AMD EPYC)."]}}